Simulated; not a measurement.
{"formula": "Ag2CdSnS4", "space_group": "Pc", "property": "point defect", "of": {"defect": "interstitial H"}, "method": {"name": "HSE06 supercell at one k-point, with the atoms held where r²SCAN+rVV10 left them after a search in PBEsol, and corrected for its size", "program": "VASP 6.6.1, with our DFT code for the band gap and the permittivities, and pydefect 0.10.1 for the correction"}, "notes": ["Charges from +1 to −1 were calculated, in a supercell of 48 atoms whose images lie 9.7 Å apart. There, at one mean-value k-point, away from Γ, VASP relaxed twelve defect structures with PBEsol, and then, with r²SCAN+rVV10, the best at each charge that the defect held. A relaxation stops, often at its first step in the second functional, once it is predicted to gain under 4 meV more in the first or 8 meV in the second, and that gain is counted. One that runs out of steps may have up to 50 meV left. The size correction (after Kumagai and Oba) uses a static permittivity of 9.1 to 9.5 by axis.", "Only its likeliest places were calculated, so a lower one may have been missed. Only the nearest neighbours are listed, so longer bonds may be left out.", "The remaining notes are on the crystal's structure and ground state.", "r²SCAN+rVV10 puts Cu's and Ag's filled d levels too high, so such a compound's gap is typically 0.6 to 1.1 eV too narrow, and can close."], "structure": {"cell": {"a": 6.73, "b": 7.037, "c": 10.608, "beta": 129.5}, "sites": [["Ag", "2a", 0, 0.1566, 0], ["Ag", "2a", 0.2629, 0.3293, 0.7515], ["Cd", "2a", 0.7474, 0.324, 0.2448], ["Sn", "2a", 0.4981, 0.1742, 0.4981], ["S", "2a", 0.1353, 0.3306, 0.2552], ["S", "2a", 0.3736, 0.1474, 0.9961], ["S", "2a", 0.6271, 0.3324, 0.7421], ["S", "2a", 0.8579, 0.1781, 0.5]], "relaxed_in": "r²SCAN+rVV10", "starting_structure": "a calculated one from the Open Quantum Materials Database"}, "values": {"host_band_gap_eV": 1.58, "stable_charges": [1, -1], "transition_levels": [{"charges": "+1/-1", "above_valence_band_eV": 1.42, "below_conduction_band_eV": 0.16}]}, "ground_state": {"method": "r²SCAN+rVV10", "program": "our DFT code", "energy_above_hull_meV_per_atom": 6, "magnetic_order": "none"}, "notes_on_the_results": {"notes": ["VASP then ran HSE06 on three of the defect's structures and on the perfect cell, with the atoms held. Those are the states that were stable in r²SCAN or might become so, and the hybrid hasn't tested any other charge. The valence-band top is the perfect cell's highest level, moved by r²SCAN's step from its k-point to the true top, and the gap of 1.6 eV is HSE06's by our DFT code. These values leave out spin–orbit coupling, which narrows the ground state's gap by 0.02 eV.", "As the Fermi level rises through the gap, the defect's charge goes from +1 to −1. (+1/−1) lies 1.42 eV above the valence-band top and 0.16 eV below the conduction-band bottom. It takes more than one electron at once (negative U), and there the charge 0 lies 0.14 eV higher by a hydrogen-like estimate.", "Counting from the valence-band top, the study from r²SCAN+rVV10's energies, in the same gap, has (+1/−1) at 1.30 eV.", "At a charge of +1, it has 1 S at 1.37 Å, and one Ag atom has moved 0.8 Å away from it. At a charge of −1, it has 1 S at 1.37 Å, and one S atom has moved 1.1 Å towards it."], "on_the_method": {"known_error": "This sort of defect wasn't checked systematically, but donors' levels deeper than 0.1 eV were 0.3 eV from measured ones on average, and anion vacancies' 0.5 eV."}}, "run_times": {"this_property": ["Our DFT code, r²SCAN single point (16 atoms, 36 k-points): 19 s on 4 vCPUs (AMD EPYC).", "Our DFT code, r²SCAN single point (16 atoms, 96 k-points): 12 s on 16 vCPUs (AMD EPYC).", "Our DFT code, r²SCAN single point with band energies (16 atoms, 72 k-points, bands at 127 k-points): 30 s on 16 vCPUs (AMD EPYC).", "Our DFT code, r²SCAN single point with band energies, 2 runs (16 atoms): 30 s (54 k-points, bands at 4 k-points) and 36 s (72 k-points, bands at 5 k-points) on 4 vCPUs (AMD EPYC).", "Our DFT code, HSE06 single point (16 atoms, 54 k-points): 2.7 min on 32 vCPUs (AMD EPYC).", "Our DFT code, r²SCAN DFPT Γ-point phonons, permittivity and Born charges with their ground state (16 atoms, 72 k-points, 294-point k-mesh for the density and further k-points of its own for the field's response): 7.8 min on 16 vCPUs (AMD EPYC).", "pydefect, finite-size charge corrections, 18 runs: 2 to 3 s each on 4 vCPUs (AMD EPYC), summing to 43 s.", "Its runs, timed or not, include those on the perfect crystal, and the semilocal search for the defect's structures."]}}